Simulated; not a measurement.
{"formula": "BiFeO3", "space_group": "P4mm", "property": "Bader charges", "method": {"name": "r²SCAN+U (U = 2.5 eV on Fe), with Bader's analysis of the density", "program": "our DFT code", "known_error": "In our tests on over 100 crystals, our DFT code's and VASP's mean charges of an element differed by 0.01 e in the median, and by about 0.3 e at most, in perchlorates, where our DFT code's match a calculation with all the electrons."}, "notes": ["A Bader charge is not an oxidation state: in a salt it's usually smaller, and in an alloy it also counts how the atoms share the space.", "Our own script averages the atoms' charges, and gives any maximum of the density on a bond between two like atoms of a non-metal or metalloid to those atoms.", "The values leave out spin–orbit coupling.", "The remaining notes are on the crystal's structure and ground state.", "In our tests on oxides, the gap in r²SCAN with a U missed measured ones by 0.5 eV on average, and was about as often too wide as too narrow.", "With spin–orbit coupling a gap in r²SCAN+U is usually too narrow, so it needn't be nearer the real one than the gap without.", "r²SCAN+U can choose the wrong magnetic order, or give one to a crystal that really has none."], "values": {"mean_charges_e": {"Bi": 1.95, "Fe": 1.85, "O": -1.27}, "mean_basin_volumes_Å3": {"Bi": 18.7, "Fe": 8.5, "O": 13.0}}, "structure": {"cell": {"a": 3.721, "c": 4.788}, "sites": [["Bi", "1a", 0, 0, 0], ["Fe", "1b", 0.5, 0.5, 0.4299], ["O", "1b", 0.5, 0.5, 0.8123], ["O", "2c", 0.5, 0, 0.2826]], "relaxed_in": "r²SCAN+U (U = 2.5 eV on Fe)", "starting_structure": "a calculated one from the Open Quantum Materials Database"}, "ground_state": {"method": "r²SCAN+U", "program": "our DFT code", "energy_above_hull_meV_per_atom": 19, "magnetic_order": "antiferromagnetic"}, "notes_on_the_results": {"notes": ["The remaining notes are on the crystal's structure and ground state.", "Another structure of this formula, a measured one (COD 2102909) in space group R3c, lies 15 meV per atom below the crystal."]}, "run_times": {"this_property": ["Our DFT code, r²SCAN+U single point with Bader charges (10 atoms, 288 k-points, spin-polarised): 26 s on 4 vCPUs (AMD EPYC)."]}}